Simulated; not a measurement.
{"formula": "Ba2Mn2O5", "space_group": "Imma", "property": "lattice thermal conductivity", "of": {"temperature_K": 300}, "method": {"name": "the phonons' Boltzmann equation with three-phonon, four-phonon and isotope scattering but none by electrons or spins, and wave-like tunnelling between branches, on forces from r²SCAN+U", "program": "The DFT code, phono3py 4.13 and FourPhonon 1.3, with our own scripts for the force constants", "known_error": "In our tests near 300 K, some in PBEsol, crystals that were too anharmonic for this method or had imaginary modes came out at 0.3 to 4 times the measured value."}, "notes": ["The crystal is taken as perfectly ordered, and any mixing of its elements on one kind of site, as in a solid solution, would usually lower the conductivity, and greatly if their masses differ widely.", "The forces are those of the ferromagnetic state that was calculated, at 0 K. Heat that the spins carry is left out, and so is their scattering of phonons. That scattering would lower the lattice's part, above all where the spins are disordered. In r²SCAN+U the crystal has no gap, or one of under 0.1 eV. Heat that electrons carry, which is most of a good metal's, is left out, and so is their scattering of phonons. In our test, InAs, InSb and black phosphorus, whose calculated gaps are under 0.1 eV, came within 13% of their measured conductivities. Cu, TiC and θ-TaN came within 15% of the lattice's part in published calculations that have that scattering, but W was 4 times as high. Al was about 2 to 3.5 times as high as published even without it. TiN, HfN, TaC and NbC, which were checked for their high values, were 4 to 9 times as high as published lattice parts.", "An element's sites are numbered in the order in which the structure lists them.", "The supercells' electrons are smeared by 0.2 eV, which weakens any anomaly that comes from the Fermi surface.", "Wavevectors q are in the reciprocal axes of the conventional cell. After ≡ comes the shortest equivalent one.", "The remaining notes are on the crystal's structure and ground state.", "r²SCAN+U can choose the wrong magnetic order, or give one to a crystal that really has none."], "caution": "Some of these results are doubtful; see the notes after them.", "structure": {"cell": {"a": 5.744, "b": 16.136, "c": 5.746}, "sites": [["Ba", "8h", 0, 0.1158, 0.4947], ["Mn", "4a", 0, 0, 0], ["Mn", "4e", 0, 0.25, 0.0416], ["O", "4c", 0.25, 0.25, 0.25], ["O", "8g", 0.25, 0.0045, 0.25], ["O", "8h", 0, 0.1387, 0.9593]], "relaxed_in": "r²SCAN+U (U = 1.7 eV on Mn)", "starting_structure": "a calculated one from the Materials Project"}, "values": {"conductivity_W_per_m_K": null}, "ground_state": {"method": "r²SCAN+U", "program": "dft", "energy_above_hull_meV_per_atom": 76, "magnetic_order": "ferromagnetic", "kind_of_order_is_decided_in_this_method": false}, "notes_on_the_results": {"notes": ["The conductivity isn't settled, since at 300 K the calculated widths of its phonons are on average 8.8% of their frequencies, and we trust this perturbation theory only up to 8%. The fitted force constants give no imaginary phonon.", "The solution itself came to 1.57 W/(m K), as a mean over directions. That and the figures below may be far off, and count as no values. In our tests, crystals that were too anharmonic mostly came out at 0.4 to 0.9 times their measured conductivities, but CuI at 4 times. The force constants were fitted to the forces in 78 randomly displaced supercells, without the long-range forces of Born charges, which need a gap.", "By direction, the solution came to 2.18 W/(m K) along a, 1.19 along b and 1.34 along c.", "The heat capacity is 2.43 MJ/(m³ K). In displacements as large as classical thermal motion's, the cubic forces are 20% of the harmonic ones. The strongest bonds set that figure, which says little of a loosely held atom. Over all the modes, most of which carry little heat, the phonons' widths are on average 8.8% of their frequencies. Four-phonon collisions make 14% of the scattering of those that carry the heat.", "Half of the heat is carried by phonons below 64 cm⁻¹, and nine tenths below 274, in a spectrum that reaches 600. Half is carried by free paths of over 3.7 nm, in modes that hold 1.4% of the heat capacity. Half is carried by phonons that are faster than 2.8 km/s, and half by those that live longer than 1.8 ps. These medians follow whichever modes still carry the heat, so more scattering can raise them.", "By frequency, in steps of 50 cm⁻¹ from zero, the shares of the heat are 42, 25, 11, 7, 4, 3, 3 and 2%, with 3% above 400. By branch, counted from the lowest at each wavevector, the first 6 carry 9, 31, 18, 2, 3 and 2%, and the other 48 together 35%.", "These are the 8 modes with the largest shares of the heat on this mesh of 486 wavevectors, each with its number of equivalent wavevectors, its frequency, speed and lifetime, and their joint share: branch 2 at q = (1/9, 0, 0), ×2, 21 cm⁻¹, 3.2 km/s, 36 ps, 4.2%; branch 2 at q = (1/9, 0, 1/9), ×4, 31 cm⁻¹, 3.3 km/s, 18 ps, 3.8%; branch 2 at q = (0, 1/3, 0), ×2, 22 cm⁻¹, 3.1 km/s, 28 ps, 3.4%; branch 3 at q = (1/9, 1/3, 0), ×4, 50 cm⁻¹, 5.0 km/s, 6.0 ps, 2.9%; branch 3 at q = (1/9, 0, 0), ×2, 36 cm⁻¹, 5.3 km/s, 8.0 ps, 2.5%; branch 3 at q = (0, 0, 1/9), ×2, 34 cm⁻¹, 5.1 km/s, 7.6 ps, 2.3%; branch 2 at q = (1/9, 1/3, 1/9), ×8, 36 cm⁻¹, 3.1 km/s, 6.1 ps, 2.1%; branch 3 at q = (1/9, 0, 1/9), ×4, 46 cm⁻¹, 4.7 km/s, 4.0 ps, 1.8%. The modes nearest Γ also stand for the longer waves that the mesh misses, so their shares, and those of the lowest frequencies, depend on the mesh.", "It would be 12% higher without four-phonon scattering, the same with one isotope of each element, and 1% lower by relaxation times, which treat every collision as resisting the flow. Tunnelling between modes gives 35% of it, or 0.54 W/(m K), which is left out of the shares of the heat above. Our own correction for the longest sound waves, which phono3py's mesh samples poorly, gives 8% of the conductivity. In grains of 100 nm, whose walls scatter every phonon, it is 1.43 W/(m K), or 91% as much. That includes 0.54 W/(m K) of tunnelling, which was calculated again with the walls' scattering added to the modes' widths. Of the heat in those grains, tunnelling aside, half is carried below 74 cm⁻¹ and nine tenths below 294, and the lowest three branches carry 52%. With tunnelling, the conductivity within such a grain is 1.97 W/(m K) along a, 1.09 along b and 1.24 along c. Tunnelling isn't calculated again for the mean values without four-phonon scattering and with one isotope of each element, but is held at 0.54 W/(m K).", "By the fitted force constants, the lowest optical mode at Γ is 74 cm⁻¹, with 90% of its kinetic energy on O (85% on O1); and the lowest mode of the waves that double the cell, at the zone-boundary point q = (0, 0, 1) ≡ (0, 1, 0), is 48 cm⁻¹, moving the atoms mostly along c, with 66% of its kinetic energy on Ba, 18% on O and 16% on Mn (15% on Mn1). A mode can be low because its atoms are heavy, so these shares needn't show which atom is held most loosely.", "At 300 K its phonons are strongly damped. Heat then also shifts their frequencies, which is left out, and can change the value by a third or more.", "In its harmonic spectrum, by frozen waves, a mode at Γ or on the zone's boundary is too soft, beside the calculation's noise, to be sure of its frequency or that it's real.", "The remaining notes are on the crystal's structure and ground state.", "The crystal's relaxation began in space group Ima2 with 18 atoms in the primitive cell, and ended within 0.03 Å of the higher symmetry of space group Imma.", "The crystal lies 76 meV per atom above another structure of this formula, one from our own calculations in space group Ama2.", "The crystal comes out as a metal with its U, which suits insulators: a U favours moments, and an order of charges or orbitals that would open a gap can be missed."]}, "run_times": {"this_property": ["Drawing of randomly displaced supercells: 1 s on 4 vCPUs (Intel Xeon).", "r²SCAN+U single point, 82 runs (spin-polarised): from 23 s (54 atoms, 18 k-points) to 9.8 min (90 atoms, 48 k-points) on 16 vCPUs, summing to 3.4 h.", "phono3py and FourPhonon, phonon Boltzmann transport with three-phonon scattering and randomly sampled four-phonon processes, after a fit of force constants to given forces (18 atoms, 486 three-phonon q-points): 5.1 min on 16 vCPUs (AMD EPYC).", "Together these used 56 vCPU-hours."]}}